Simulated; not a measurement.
{"formula": "GeF2", "space_group": "P2_12_12_1", "property": "lattice thermal conductivity", "of": {"temperature_K": 300}, "method": {"name": "the phonons' Boltzmann equation with three-phonon, four-phonon and isotope scattering, and wave-like tunnelling between branches, on forces from r²SCAN+rVV10", "program": "The DFT code, phono3py 4.13 and FourPhonon 1.3, with our own scripts for the force constants", "known_error": "In our tests near 300 K, some in PBEsol, crystals that were too anharmonic for this method or had imaginary modes came out at 0.3 to 4 times the measured value."}, "notes": ["An element's sites are numbered in the order in which the structure lists them.", "Wavevectors q are in the reciprocal axes of the conventional cell.", "The remaining notes are on the crystal's structure and ground state.", "The gap of a halide in r²SCAN+rVV10 is typically 25 to 35% too narrow, by our tests."], "caution": "Some of these results are doubtful; see the notes after them.", "values": {"conductivity_W_per_m_K": null}, "structure": {"cell": {"a": 4.458, "b": 5.118, "c": 8.02}, "sites": [["Ge", "4a", 0.2479, 0.0052, 0.1271], ["F", "4a", 0.0399, 0.5886, 0.5275], ["F", "4a", 0.0691, 0.2337, 0.2841]], "relaxed_in": "r²SCAN+rVV10", "starting_structure": "a measured one from the Crystallography Open Database"}, "ground_state": {"method": "r²SCAN+rVV10", "program": "dft", "energy_above_hull_meV_per_atom": 21, "magnetic_order": "none"}, "notes_on_the_results": {"notes": ["The conductivity isn't settled, since at 300 K the calculated widths of its phonons are on average 13.4% of their frequencies, and we trust this perturbation theory only up to 8%. The fitted force constants give no imaginary phonon.", "Much of the heat would pass by tunnelling between modes, which this method overestimates in a crystal of weakly bound layers, chains or molecules. The solution itself came to 0.86 W/(m K), as a mean over directions. That and the figures below may be far off, and count as no values. In our tests, crystals that were too anharmonic mostly came out at 0.4 to 0.9 times their measured conductivities, but CuI at 4 times. The force constants were fitted to the forces in 118 randomly displaced supercells, with Born charges found by perturbation theory with r²SCAN.", "By direction, the solution came to 0.63 W/(m K) along a, 1.00 along b and 0.94 along c. The lowest isn't settled, since much of it is tunnelling between modes, which this method overestimates across weakly bound layers or chains. The middle principal value, 0.94, may be too high, since 51% of it is tunnelling between modes, which this method overestimates across weakly bound chains or molecules.", "The heat capacity is 2.42 MJ/(m³ K). In displacements as large as classical thermal motion's, the cubic forces are 21% of the harmonic ones. The strongest bonds set that figure, which says little of a loosely held atom. Over all the modes, most of which carry little heat, the phonons' widths are on average 13.4% of their frequencies. Four-phonon collisions make 26% of the scattering of those that carry the heat.", "Half of the heat is carried by phonons below 41 cm⁻¹, and nine tenths below 402, in a spectrum that reaches 593 and whose widest gap runs from 285 to 348. Half is carried by free paths of over 1.8 nm, in modes that hold 2.0% of the heat capacity. Half is carried by phonons that are faster than 1.7 km/s, and half by those that live longer than 1.1 ps. These medians follow whichever modes still carry the heat, so more scattering can raise them.", "By frequency, in steps of 50 cm⁻¹ from zero, the shares of the heat are 58, 15, 6, 3, 3, 2, 0, 3, 5 and 1%, with 4% above 500. By branch, counted from the lowest at each wavevector, the first 6 carry 24, 20, 17, 3, 5 and 2%, and the other 30 together 30%.", "These are the 8 modes with the largest shares of the heat on this mesh of 693 wavevectors, each with its number of equivalent wavevectors, its frequency, speed and lifetime, and their joint share: branch 1 at q = (0, 0, 1/7), ×2, 4 cm⁻¹, 3.8 km/s, 16 ps, 5.6%; branch 3 at q = (0, 1/9, 0), ×2, 24 cm⁻¹, 3.2 km/s, 6.9 ps, 2.3%; branch 2 at q = (1/11, 1/9, 1/7), ×8, 23 cm⁻¹, 2.1 km/s, 5.6 ps, 2.2%; branch 3 at q = (1/11, 0, 0), ×2, 17 cm⁻¹, 2.5 km/s, 11 ps, 2.1%; branch 2 at q = (1/11, 0, 1/7), ×4, 21 cm⁻¹, 2.2 km/s, 7.6 ps, 1.9%; branch 3 at q = (0, 0, 1/7), ×2, 18 cm⁻¹, 3.0 km/s, 8.0 ps, 1.7%; branch 2 at q = (0, 1/9, 1/7), ×4, 18 cm⁻¹, 1.9 km/s, 8.7 ps, 1.5%; branch 1 at q = (1/11, 0, 0), ×2, 7 cm⁻¹, 1.9 km/s, 15 ps, 1.5%. The modes nearest Γ also stand for the longer waves that the mesh misses, so their shares, and those of the lowest frequencies, depend on the mesh. The four-phonon rates are sampled at random, so the lifetime and share of a mode that is scattered mostly that way can be far off.", "It would be 18% higher without four-phonon scattering, the same with one isotope of each element, and the same by relaxation times, which treat every collision as resisting the flow. Tunnelling between modes gives 52% of it, or 0.44 W/(m K), which is left out of the shares of the heat above. Our own correction for the longest sound waves, which phono3py's mesh samples poorly, gives 5% of the conductivity. In grains of 100 nm, whose walls scatter every phonon, it is 0.82 W/(m K), or 95% as much. Of the heat in those grains, tunnelling aside, half is carried below 45 cm⁻¹ and nine tenths below 410, and the lowest three branches carry 57%. Tunnelling isn't calculated again for the mean values without four-phonon scattering, with one isotope of each element and in grains, but is held at 0.44 W/(m K).", "By the fitted force constants, the lowest optical mode at Γ is 47 cm⁻¹, with 72% of its kinetic energy on Ge and 28% on F (21% on F2); and the lowest mode of the waves that double the cell, at q = (0, 0, 1/2), is 35 cm⁻¹, moving the atoms mostly along a, with 59% of its kinetic energy on Ge and 41% on F (24% on F2 and 17% on F1). Under 40 cm⁻¹ the fit can be off by tens of cm⁻¹, and can hide a weak instability.", "At 300 K its phonons are strongly damped. Heat then also shifts their frequencies, which is left out, and can change the value by a third or more.", "A separate calculation of its harmonic spectrum, by frozen waves, found no imaginary mode at its own wavevectors.", "The remaining notes are on the crystal's structure and ground state.", "Its volume ends 9% smaller than in the measured structure from which it began. The calculation leaves out thermal and zero-point expansion."]}, "run_times": {"this_property": ["Drawing of randomly displaced supercells: 2 s on 4 vCPUs (Intel Xeon).", "r²SCAN+rVV10 single point, 40 runs: from 12 s to 21 s (both of those: 36 atoms, 2×2×2 k-mesh) on 4 vCPUs (AMD EPYC), summing to 11 min.", "r²SCAN+rVV10 single point, 82 runs: from 6 s (60 atoms, 4 k-points) to 19 s (60 atoms, 2×2×2 k-mesh) on 16 vCPUs, summing to 14 min.", "r²SCAN DFPT permittivity and Born charges with their ground state (12 atoms, 48 k-points, further k-points of its own for the field's response): 9 s on 16 vCPUs (AMD EPYC).", "phono3py and FourPhonon, phonon Boltzmann transport with three-phonon scattering and randomly sampled four-phonon processes, after a fit of force constants to given forces (12 atoms, 693 three-phonon q-points): 3.7 min on 16 vCPUs (AMD EPYC).", "Together these used 5.5 vCPU-hours."]}}